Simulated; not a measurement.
{"formula": "Sc4Rh3Ir", "space_group": "I4/mmm", "property": "electric field gradients and quadrupole couplings", "method": {"name": "r²SCAN", "program": "dft", "known_error": "These runs use's own PAW data, which differ from the ground state's."}, "notes": ["The gradients are for atoms at rest. Vzz is the tensor's principal value of largest size. A coupling is the size of eQVzz/h, for the isotope's tabulated quadrupole moment Q (Stone, IAEA, INDC(NDS)-0833, 2021). A site's number counts its element's sites in the structure's order.", "Spin–orbit coupling is left out, which can move the gradients at and beside Ir. In our tests it moved some heavy elements' by next to nothing, and Bi's in Bi₂Se₃ by over half."], "caution": "Some of these results are doubtful; see the notes after them.", "structure": {"cell": {"a": 4.541, "c": 12.839}, "sites": [["Sc", "8g", 0, 0.5, 0.1248], ["Rh", "2a", 0, 0, 0], ["Rh", "4e", 0, 0, 0.2497], ["Ir", "2b", 0, 0, 0.5]], "relaxed_in": "r²SCAN", "starting_structure": "a calculated one from the Alexandria database"}, "values": {"sites": {"Sc": {"Vzz_1e21_V_per_m2": -0.49, "asymmetry": 0.97, "isotope": "45Sc", "quadrupole_coupling_size_MHz": 2.6, "highest_NQR_line_MHz": 0.501}, "Rh1": {"Vzz_1e21_V_per_m2": 0.59, "asymmetry": 0.0}, "Rh2": {"Vzz_1e21_V_per_m2": null}, "Ir": {"Vzz_1e21_V_per_m2": -0.75, "asymmetry": 0.0, "Vzz_axis": "along c", "isotope": "191Ir", "quadrupole_coupling_size_MHz": 14.8, "highest_NQR_line_MHz": 7.41}}}, "ground_state": {"method": "r²SCAN", "program": "dft", "energy_above_hull_meV_per_atom": 1, "magnetic_order": "none"}, "notes_on_the_results": {"notes": ["In 10²¹ V/m², Vzz comes out as −0.08 (asymmetry 0.00) at Rh2. That isn't given as a value, since it changes much with the k-points.", "By Löwdin's projections in the DFT code, Ir's d orbitals hold 8.14 electrons, and dxy + dx²−y² − (dxz + dyz)/2 − dz² is 0.00, with z along the axis of Vzz. These counts move charge from anions to cations, so they compare only between sites with like neighbours, and to about 0.03 electron. A positive imbalance makes Vzz more positive, but uneven p orbitals, which aren't counted, often outweigh it.", "The gradient at Ir is less sure than the known error says.", "At Sc and Rh1, a coarser mesh of k-points may change the gradient by up to a quarter, or by 0.04 × 10²¹ V/m² where it is small.", "Where the asymmetry is near 1, Vzz's sign and axis say little."]}, "run_times": {"this_property": ["r²SCAN single point with electric field gradients (8 atoms, 3,087 k-points): 1.8 min on 4 vCPUs (Intel Xeon).", "r²SCAN single point with electric field gradients on a coarser k-mesh as a check (8 atoms, 1,600 k-points): 37 s on 4 vCPUs (Intel Xeon).", "r²SCAN single point (8 atoms, 800 k-points): 20 s on 4 vCPUs (AMD EPYC).", "Together these used 11 vCPU-minutes."]}}